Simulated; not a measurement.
{"material": "amorphous Zr₀.₉Al₀.₁O₁.₁₉N₀.₅₁ on GaN", "family": "amorphous insulators on GaN and silicon carbide", "design": {"channel": "GaN", "host": "Zr", "guest": "Al", "share": 0.1, "nitrogen": 0.3}, "what": "one periodic stack of amorphous Zr₀.₉Al₀.₁O₁.₁₉N₀.₅₁ and GaN(0001), with two interfaces", "formula": "Al4Ga120Zr36H18N142O54", "method": "Quenched from the melt with the learned potential PET-MAD, and partly relaxed in r²SCAN with the channel's inner planes held. The barriers use this stack's line-up, HSE06 edges for the channel, and dielectric-dependent PBE0 edges for the vibrating glass. The channel is two mirrored halves, whose backs are capped with hydrogen and face each other across a gap.", "check_against_measurements": {"summary": "Barriers for holes were compared with 18 photoemission values from three groups, mostly of simple oxides on GaN. A change of insulator within one group's values was 0.63 eV off, against 1.03 eV for predicting no change, but among the metal oxides alone it was hardly better than predicting no change. Barriers for electrons failed the same check (1.6 eV off, no better than no change), and oxynitrides, the interface's own dipole and the other properties are unchecked.", "properties": {"barrier for holes": {"bar": "missed, with an error in a change of 0.63 eV, where 0.5 was allowed and predicting no change gives 1.03", "least_change_taken_as_resolved": "0.65 eV"}}, "failed": {"barrier for electrons": "an error in a change of 1.63 eV, against a bar of 0.50 and 1.60 for predicting no change"}}, "known_limit": "Against 12 measured cases on GaN and SiC, ten of this method's conduction edges were within about 0.8 eV, as often high as low. MgO's was about 3 eV too low, and that of an oxide of Al and Ti 1.5 eV too high. So a change in the barrier for electrons between insulators was no better than predicting none.", "caveats": ["By our own rule, a cell is partly crystallised if its cations' strongest Bragg peak is over half a perfect crystal's. Glassy ones have 0.15 to 0.4 of it, and some lie between.", "The hybrid's gaps of these glasses can miss those of real films by about 2 eV either way. Silica's is 9.9 eV against a measured 8.9 (Afanas'ev and Stesmans, 2000), and MgO's barriers on GaN are 2.3 eV for holes and 0.1 for electrons, against a measured 1.2 and 2.8 (Supardan and colleagues, 2019)."], "against_photoemission": "This very pair wasn't compared. In the check's ZrO₂ on GaN, the insulator's conduction edge over the channel's valence edge is 0.32 eV below one group's measured value, and the barrier for holes is 0.75 eV above one group's measured value. Nitrogen moves the valence edge, and this design may miss by another amount.", "quench_ps": 13.8, "partly_crystallised": false, "strongest_bragg_peak_of_the_cations": 0.309, "barriers_ev": {"electrons": 0.531, "holes": 0.138}, "r2scan_gap_at_one_k_point_ev": 2.231, "largest_force_left_ev_angstrom": 0.095, "structure_from_learned_potential": {"lattice_angstrom": [[9.567, 5.524, 0.0], [-9.567, 5.524, 0.0], [0.0, 0.0, 44.633]], "sites_fractional": [["Ga", 0.9973, 0.5042, 0.6293], ["Ga", 0.1666, 0.8353, 0.6282], ["Ga", 0.9937, 0.0001, 0.6276], ["Ga", 0.1678, 0.3328, 0.6287], ["Ga", 0.3306, 0.6651, 0.63], ["Ga", 0.3289, 0.1647, 0.6275], ["Ga", 0.5024, 0.5055, 0.6287], ["Ga", 0.6632, 0.8369, 0.6266], ["Ga", 0.4965, 0.9997, 0.6306], ["Ga", 0.6593, 0.3309, 0.629], ["Ga", 0.8328, 0.6693, 0.6257], ["Ga", 0.8304, 0.1705, 0.6296], ["N", 0.1644, 0.6662, 0.6145], ["N", 0.3323, 0.0004, 0.614], ["N", 0.1644, 0.1671, 0.6134], ["N", 0.3333, 0.5003, 0.6146], ["N", 0.4941, 0.8327, 0.6143], ["N", 0.4961, 0.3354, 0.6149], ["N", 0.6655, 0.6699, 0.6134], ["N", 0.8292, 0.0046, 0.6137], ["N", 0.6624, 0.1667, 0.6144], ["N", 0.8277, 0.4976, 0.6143], ["N", 0.0009, 0.8361, 0.6135], ["N", 0.0008, 0.3367, 0.6163], ["Ga", 0.1666, 0.6665, 0.5707], ["Ga", 0.3337, 0.9998, 0.5705], ["Ga", 0.1666, 0.1669, 0.5701], ["Ga", 0.3334, 0.5003, 0.5707], ["Ga", 0.4986, 0.8334, 0.5707], ["Ga", 0.4997, 0.3338, 0.5706], ["Ga", 0.6661, 0.667, 0.5698], ["Ga", 0.833, 0.001, 0.5702], ["Ga", 0.6658, 0.1661, 0.5709], ["Ga", 0.8325, 0.4989, 0.5704], ["Ga", 0.001, 0.8343, 0.57], ["Ga", 0.0001, 0.3336, 0.5712], ["N", 0.0, 0.5, 0.5561], ["N", 0.1667, 0.8333, 0.5561], ["N", 0.0, 0.0, 0.5561], ["N", 0.1667, 0.3333, 0.5561], ["N", 0.3333, 0.6667, 0.5561], ["N", 0.3333, 0.1667, 0.5561], ["N", 0.5, 0.5, 0.5561], ["N", 0.6667, 0.8333, 0.5561], ["N", 0.5, 0.0, 0.5561], ["N", 0.6667, 0.3333, 0.5561], ["N", 0.8333, 0.6667, 0.5561], ["N", 0.8333, 0.1667, 0.5561], ["Ga", 0.0, 0.5, 0.5122], ["Ga", 0.1667, 0.8333, 0.5122], ["Ga", 0.0, 0.0, 0.5122], ["Ga", 0.1667, 0.3333, 0.5122], ["Ga", 0.3333, 0.6667, 0.5122], ["Ga", 0.3333, 0.1667, 0.5122], ["Ga", 0.5, 0.5, 0.5122], ["Ga", 0.6667, 0.8333, 0.5122], ["Ga", 0.5, 0.0, 0.5122], ["Ga", 0.6667, 0.3333, 0.5122], ["Ga", 0.8333, 0.6667, 0.5122], ["Ga", 0.8333, 0.1667, 0.5122], ["N", 0.1667, 0.6667, 0.4979], ["N", 0.3333, 1.0, 0.4979], ["N", 0.1667, 0.1667, 0.4979], ["N", 0.3333, 0.5, 0.4979], ["N", 0.5, 0.8333, 0.4979], ["N", 0.5, 0.3333, 0.4979], ["N", 0.6667, 0.6667, 0.4979], ["N", 0.8333, 1.0, 0.4979], ["N", 0.6667, 0.1667, 0.4979], ["N", 0.8333, 0.5, 0.4979], ["N", 0.0, 0.8333, 0.4979], ["N", 1.0, 0.3333, 0.4979], ["Ga", 0.1667, 0.6667, 0.4541], ["Ga", 0.3333, 1.0, 0.4541], ["Ga", 0.1667, 0.1667, 0.4541], ["Ga", 0.3333, 0.5, 0.4541], ["Ga", 0.5, 0.8333, 0.4541], ["Ga", 0.5, 0.3333, 0.4541], ["Ga", 0.6667, 0.6667, 0.4541], ["Ga", 0.8333, 1.0, 0.4541], ["Ga", 0.6667, 0.1667, 0.4541], ["Ga", 0.8333, 0.5, 0.4541], ["Ga", 0.0, 0.8333, 0.4541], ["Ga", 1.0, 0.3333, 0.4541], ["N", 0.0, 0.5, 0.4397], ["N", 0.1667, 0.8333, 0.4397], ["N", 0.0, 0.0, 0.4397], ["N", 0.1667, 0.3333, 0.4397], ["N", 0.3333, 0.6667, 0.4397], ["N", 0.3333, 0.1667, 0.4397], ["N", 0.5, 0.5, 0.4397], ["N", 0.6667, 0.8333, 0.4397], ["N", 0.5, 0.0, 0.4397], ["N", 0.6667, 0.3333, 0.4397], ["N", 0.8333, 0.6667, 0.4397], ["N", 0.8333, 0.1667, 0.4397], ["Ga", 0.0, 0.5, 0.3959], ["Ga", 0.1667, 0.8333, 0.3959], ["Ga", 0.0, 0.0, 0.3959], ["Ga", 0.1667, 0.3333, 0.3959], ["Ga", 0.3333, 0.6667, 0.3959], ["Ga", 0.3333, 0.1667, 0.3959], ["Ga", 0.5, 0.5, 0.3959], ["Ga", 0.6667, 0.8333, 0.3959], ["Ga", 0.5, 0.0, 0.3959], ["Ga", 0.6667, 0.3333, 0.3959], ["Ga", 0.8333, 0.6667, 0.3959], ["Ga", 0.8333, 0.1667, 0.3959], ["N", 0.1667, 0.6667, 0.3815], ["N", 0.3333, 1.0, 0.3815], ["N", 0.1667, 0.1667, 0.3815], ["N", 0.3333, 0.5, 0.3815], ["N", 0.5, 0.8333, 0.3815], ["N", 0.5, 0.3333, 0.3815], ["N", 0.6667, 0.6667, 0.3815], ["N", 0.8333, 1.0, 0.3815], ["N", 0.6667, 0.1667, 0.3815], ["N", 0.8333, 0.5, 0.3815], ["N", 0.0, 0.8333, 0.3815], ["N", 1.0, 0.3333, 0.3815], ["H", 0.3333, 1.0, 0.3587], ["H", 0.1667, 0.1667, 0.3587], ["H", 0.3333, 0.5, 0.3587], ["H", 0.5, 0.8333, 0.3587], ["H", 0.6667, 0.6667, 0.3587], ["H", 0.6667, 0.1667, 0.3587], ["H", 0.8333, 0.5, 0.3587], ["H", 0.0, 0.8333, 0.3587], ["H", 1.0, 0.3333, 0.3587], ["Ga", 0.0022, 0.5007, 0.001], ["Ga", 0.1656, 0.8341, 0.9997], ["Ga", 0.0054, 0.0032, 0.9958], ["Ga", 0.1712, 0.3366, 0.0003], ["Ga", 0.3407, 0.6769, 0.0018], ["Ga", 0.3362, 0.1692, 0.9981], ["Ga", 0.5017, 0.5034, 0.001], ["Ga", 0.6709, 0.8379, 0.9991], ["Ga", 0.5041, 0.0039, 0.0014], ["Ga", 0.6705, 0.3356, 0.0015], ["Ga", 0.8323, 0.6688, 0.9982], ["Ga", 0.8356, 0.1657, 0.0026], ["N", 0.1687, 0.6699, 0.0143], ["N", 0.3337, 0.0011, 0.0135], ["N", 0.1699, 0.1683, 0.013], ["N", 0.3348, 0.5059, 0.0148], ["N", 0.5067, 0.8398, 0.015], ["N", 0.5015, 0.334, 0.0142], ["N", 0.6685, 0.6706, 0.0146], ["N", 0.84, 0.0004, 0.0141], ["N", 0.6699, 0.1685, 0.0157], ["N", 0.836, 0.5034, 0.0143], ["N", 0.0, 0.8363, 0.0132], ["N", 0.0037, 0.3347, 0.0148], ["Ga", 0.1669, 0.6675, 0.0583], ["Ga", 0.333, 0.0003, 0.0578], ["Ga", 0.1666, 0.166, 0.0573], ["Ga", 0.3335, 0.5006, 0.0584], ["Ga", 0.5016, 0.8343, 0.0586], ["Ga", 0.4997, 0.333, 0.0581], ["Ga", 0.6674, 0.6675, 0.058], ["Ga", 0.8348, 0.9992, 0.0578], ["Ga", 0.667, 0.1669, 0.059], ["Ga", 0.8336, 0.501, 0.0581], ["Ga", 0.9995, 0.8341, 0.0573], ["Ga", 0.001, 0.3337, 0.0585], ["N", 0.0, 0.5, 0.0725], ["N", 0.1667, 0.8333, 0.0725], ["N", 0.0, 0.0, 0.0725], ["N", 0.1667, 0.3333, 0.0725], ["N", 0.3333, 0.6667, 0.0725], ["N", 0.3333, 0.1667, 0.0725], ["N", 0.5, 0.5, 0.0725], ["N", 0.6667, 0.8333, 0.0725], ["N", 0.5, 0.0, 0.0725], ["N", 0.6667, 0.3333, 0.0725], ["N", 0.8333, 0.6667, 0.0725], ["N", 0.8333, 0.1667, 0.0725], ["Ga", 0.0, 0.5, 0.1164], ["Ga", 0.1667, 0.8333, 0.1164], ["Ga", 0.0, 0.0, 0.1164], ["Ga", 0.1667, 0.3333, 0.1164], ["Ga", 0.3333, 0.6667, 0.1164], ["Ga", 0.3333, 0.1667, 0.1164], ["Ga", 0.5, 0.5, 0.1164], ["Ga", 0.6667, 0.8333, 0.1164], ["Ga", 0.5, 0.0, 0.1164], ["Ga", 0.6667, 0.3333, 0.1164], ["Ga", 0.8333, 0.6667, 0.1164], ["Ga", 0.8333, 0.1667, 0.1164], ["N", 0.1667, 0.6667, 0.1307], ["N", 0.3333, 1.0, 0.1307], ["N", 0.1667, 0.1667, 0.1307], ["N", 0.3333, 0.5, 0.1307], ["N", 0.5, 0.8333, 0.1307], ["N", 0.5, 0.3333, 0.1307], ["N", 0.6667, 0.6667, 0.1307], ["N", 0.8333, 1.0, 0.1307], ["N", 0.6667, 0.1667, 0.1307], ["N", 0.8333, 0.5, 0.1307], ["N", 0.0, 0.8333, 0.1307], ["N", 1.0, 0.3333, 0.1307], ["Ga", 0.1667, 0.6667, 0.1746], ["Ga", 0.3333, 1.0, 0.1746], ["Ga", 0.1667, 0.1667, 0.1746], ["Ga", 0.3333, 0.5, 0.1746], ["Ga", 0.5, 0.8333, 0.1746], ["Ga", 0.5, 0.3333, 0.1746], ["Ga", 0.6667, 0.6667, 0.1746], ["Ga", 0.8333, 1.0, 0.1746], ["Ga", 0.6667, 0.1667, 0.1746], ["Ga", 0.8333, 0.5, 0.1746], ["Ga", 0.0, 0.8333, 0.1746], ["Ga", 1.0, 0.3333, 0.1746], ["N", 0.0, 0.5, 0.1889], ["N", 0.1667, 0.8333, 0.1889], ["N", 0.0, 0.0, 0.1889], ["N", 0.1667, 0.3333, 0.1889], ["N", 0.3333, 0.6667, 0.1889], ["N", 0.3333, 0.1667, 0.1889], ["N", 0.5, 0.5, 0.1889], ["N", 0.6667, 0.8333, 0.1889], ["N", 0.5, 0.0, 0.1889], ["N", 0.6667, 0.3333, 0.1889], ["N", 0.8333, 0.6667, 0.1889], ["N", 0.8333, 0.1667, 0.1889], ["Ga", 0.0, 0.5, 0.2328], ["Ga", 0.1667, 0.8333, 0.2328], ["Ga", 0.0, 0.0, 0.2328], ["Ga", 0.1667, 0.3333, 0.2328], ["Ga", 0.3333, 0.6667, 0.2328], ["Ga", 0.3333, 0.1667, 0.2328], ["Ga", 0.5, 0.5, 0.2328], ["Ga", 0.6667, 0.8333, 0.2328], ["Ga", 0.5, 0.0, 0.2328], ["Ga", 0.6667, 0.3333, 0.2328], ["Ga", 0.8333, 0.6667, 0.2328], ["Ga", 0.8333, 0.1667, 0.2328], ["N", 0.1667, 0.6667, 0.2471], ["N", 0.3333, 1.0, 0.2471], ["N", 0.1667, 0.1667, 0.2471], ["N", 0.3333, 0.5, 0.2471], ["N", 0.5, 0.8333, 0.2471], ["N", 0.5, 0.3333, 0.2471], ["N", 0.6667, 0.6667, 0.2471], ["N", 0.8333, 1.0, 0.2471], ["N", 0.6667, 0.1667, 0.2471], ["N", 0.8333, 0.5, 0.2471], ["N", 0.0, 0.8333, 0.2471], ["N", 1.0, 0.3333, 0.2471], ["H", 0.3333, 1.0, 0.27], ["H", 0.1667, 0.1667, 0.27], ["H", 0.3333, 0.5, 0.27], ["H", 0.5, 0.8333, 0.27], ["H", 0.6667, 0.6667, 0.27], ["H", 0.6667, 0.1667, 0.27], ["H", 0.8333, 0.5, 0.27], ["H", 0.0, 0.8333, 0.27], ["H", 1.0, 0.3333, 0.27], ["O", 0.8102, 0.1897, 0.671], ["N", 0.5032, 0.656, 0.7941], ["O", 0.1657, 0.8166, 0.67], ["O", 0.199, 0.3225, 0.6709], ["O", 0.0451, 0.8089, 0.8995], ["N", 0.1399, 0.6033, 0.9019], ["Zr", 0.6996, 0.7047, 0.6941], ["Zr", 0.8511, 0.324, 0.9358], ["N", 0.1217, 0.6037, 0.7852], ["Zr", 0.1181, 0.4813, 0.7505], ["O", 0.6735, 0.9714, 0.7804], ["N", 0.8212, 0.6612, 0.9555], ["Zr", 0.8393, 0.0053, 0.9334], ["O", 0.2321, 0.4423, 0.7865], ["N", 0.0096, 0.4953, 0.9577], ["N", 0.7655, 0.5038, 0.7928], ["O", 0.6806, 0.0182, 0.9053], ["Zr", 0.6542, 0.6678, 0.9355], ["O", 0.5001, 0.8946, 0.7241], ["Zr", 0.6618, 0.3988, 0.8786], ["Zr", 0.2068, 0.5394, 0.9384], ["O", 0.3987, 0.0042, 0.8466], ["O", 0.6559, 0.1844, 0.7206], ["Al", 0.302, 0.2499, 0.8549], ["Zr", 0.2152, 0.7692, 0.8738], ["Zr", 0.6968, 0.8258, 0.8152], ["O", 0.8393, 0.1606, 0.9608], ["Zr", 0.5183, 0.9965, 0.8129], ["O", 0.713, 0.8643, 0.7216], ["N", 0.9384, 0.2664, 0.9017], ["Zr", 0.5504, 0.7887, 0.7542], ["O", 0.8246, 0.4703, 0.9114], ["N", 0.0242, 0.0186, 0.9513], ["O", 0.924, 0.3746, 0.7337], ["O", 0.3187, 0.9983, 0.7284], ["O", 0.2715, 0.4469, 0.9048], ["O", 0.4066, 0.3099, 0.7841], ["N", 0.3191, 0.6435, 0.6725], ["O", 0.8453, 0.1077, 0.7305], ["Zr", 0.3254, 0.8042, 0.6965], ["Zr", 0.789, 0.1486, 0.8676], ["Zr", 0.3439, 0.4984, 0.6947], ["N", 0.4878, 0.994, 0.6731], ["O", 0.6682, 0.978, 0.8385], ["O", 0.8945, 0.9075, 0.8381], ["Zr", 0.1723, 0.9916, 0.9307], ["O", 0.3629, 0.7077, 0.854], ["Al", 0.4113, 0.0924, 0.8808], ["O", 0.1652, 0.1276, 0.8318], ["O", 0.6702, 0.3026, 0.9602], ["O", 0.1981, 0.3593, 0.9584], ["O", 0.3091, 0.1477, 0.6694], ["O", 0.2393, 0.3741, 0.7326], ["Zr", 0.7917, 0.6425, 0.7588], ["Zr", 0.7758, 0.1921, 0.7627], ["O", 0.2793, 0.1475, 0.8904], ["O", 0.3533, 0.6236, 0.7363], ["Zr", 0.1032, 0.259, 0.8095], ["Zr", 0.8768, 0.7709, 0.8691], ["O", 0.9641, 0.5145, 0.6707], ["Zr", 0.3012, 0.6303, 0.8106], ["O", 0.0643, 0.7882, 0.8403], ["O", 0.9729, 0.2394, 0.8439], ["O", 0.8378, 0.6895, 0.6668], ["N", 0.4933, 0.5039, 0.959], ["O", 0.0894, 0.5464, 0.8421], ["O", 0.8136, 0.533, 0.7186], ["Al", 0.5133, 0.1709, 0.9445], ["O", 0.6688, 0.8468, 0.6683], ["Zr", 0.4926, 0.8768, 0.9263], ["N", 0.3842, 0.8237, 0.788], ["Zr", 0.4156, 0.4756, 0.7618], ["O", 0.6464, 0.6918, 0.852], ["N", 0.6081, 0.1788, 0.7897], ["O", 0.2405, 0.9923, 0.7851], ["Zr", 0.1042, 0.4142, 0.8733], ["N", 0.3485, 0.1684, 0.9538], ["O", 0.3488, 0.7118, 0.9594], ["Zr", 0.2699, 0.1383, 0.7523], ["N", 0.5945, 0.6038, 0.7366], ["O", 0.1182, 0.0833, 0.7201], ["O", 0.8054, 0.8309, 0.9044], ["O", 0.9067, 0.7958, 0.722], ["N", 0.2697, 0.4036, 0.8478], ["Zr", 0.4657, 0.155, 0.6985], ["N", 0.4903, 0.3043, 0.8497], ["Zr", 0.9753, 0.6499, 0.9335], ["Zr", 0.9949, 0.6941, 0.6969], ["O", 0.9563, 0.2883, 0.7844], ["O", 0.7279, 0.2778, 0.8554], ["O", 0.5232, 0.54, 0.6715], ["O", 0.6324, 0.3157, 0.6711], ["O", 0.8153, 0.5739, 0.8557], ["Zr", 0.2133, 0.8091, 0.765], ["N", 0.1434, 0.6891, 0.7254], ["O", 0.5531, 0.2105, 0.9056], ["O", 0.5479, 0.4921, 0.9005], ["O", 0.1428, 0.8274, 0.9573], ["N", 0.0691, 0.101, 0.7769], ["Zr", 0.4539, 0.5854, 0.8715], ["N", 0.8218, 0.8316, 0.7792], ["O", 0.508, 0.0183, 0.9592], ["N", 0.6735, 0.8513, 0.956], ["O", 0.4941, 0.7073, 0.9079], ["N", 0.3495, 0.9225, 0.9036], ["Al", 0.1539, 0.1458, 0.6829], ["Zr", 0.0478, 0.9427, 0.8054], ["Zr", 0.9651, 0.5987, 0.8153], ["O", 0.0084, 0.7547, 0.7815], ["Zr", 0.8089, 0.3615, 0.6966], ["O", 0.9971, 0.0252, 0.6674], ["Zr", 0.3593, 0.3553, 0.9335], ["Zr", 0.9224, 0.9827, 0.742], ["O", 0.4257, 0.2789, 0.7256], ["Zr", 0.5798, 0.3305, 0.8063], ["Zr", 0.6757, 0.0108, 0.6961]]}, "structure_after_r2scan": {"lattice_angstrom": [[9.567, 5.524, 0.0], [-9.567, 5.524, 0.0], [0.0, 0.0, 44.633]], "sites_fractional": [["Ga", 0.9969, 0.5039, 0.6292], ["Ga", 0.1641, 0.8356, 0.6277], ["Ga", 0.9926, 0.9992, 0.6279], ["Ga", 0.1639, 0.3299, 0.6277], ["Ga", 0.3285, 0.6683, 0.6291], ["Ga", 0.3273, 0.165, 0.6276], ["Ga", 0.4993, 0.5048, 0.6292], ["Ga", 0.6618, 0.8358, 0.6274], ["Ga", 0.4963, 0.002, 0.6305], ["Ga", 0.6605, 0.3329, 0.6291], ["Ga", 0.8306, 0.6687, 0.6263], ["Ga", 0.8289, 0.1694, 0.6298], ["N", 0.1618, 0.6669, 0.6139], ["N", 0.331, 0.0012, 0.614], ["N", 0.1628, 0.1656, 0.613], ["N", 0.3309, 0.5003, 0.6148], ["N", 0.4947, 0.8347, 0.6142], ["N", 0.4956, 0.3359, 0.6152], ["N", 0.663, 0.6688, 0.6138], ["N", 0.8279, 0.0037, 0.614], ["N", 0.6629, 0.1686, 0.6144], ["N", 0.8277, 0.4988, 0.6143], ["N", 0.9977, 0.8349, 0.6135], ["N", 0.9982, 0.3358, 0.6158], ["Ga", 0.1661, 0.6666, 0.5705], ["Ga", 0.3337, 0.0, 0.5705], ["Ga", 0.1663, 0.1664, 0.57], ["Ga", 0.3333, 0.5004, 0.5708], ["Ga", 0.4991, 0.8339, 0.5708], ["Ga", 0.4997, 0.3339, 0.5709], ["Ga", 0.6659, 0.667, 0.5702], ["Ga", 0.8327, 0.0009, 0.5705], ["Ga", 0.6659, 0.1664, 0.5709], ["Ga", 0.8325, 0.4993, 0.5705], ["Ga", 0.0004, 0.834, 0.5701], ["Ga", 0.9994, 0.3335, 0.5711], ["N", 0.0, 0.5, 0.5561], ["N", 0.1667, 0.8333, 0.5561], ["N", 0.0, 0.0, 0.5561], ["N", 0.1667, 0.3333, 0.5561], ["N", 0.3333, 0.6667, 0.5561], ["N", 0.3333, 0.1667, 0.5561], ["N", 0.5, 0.5, 0.5561], ["N", 0.6667, 0.8333, 0.5561], ["N", 0.5, 0.0, 0.5561], ["N", 0.6667, 0.3333, 0.5561], ["N", 0.8333, 0.6667, 0.5561], ["N", 0.8333, 0.1667, 0.5561], ["Ga", 0.0, 0.5, 0.5122], ["Ga", 0.1667, 0.8333, 0.5122], ["Ga", 0.0, 0.0, 0.5122], ["Ga", 0.1667, 0.3333, 0.5122], ["Ga", 0.3333, 0.6667, 0.5122], ["Ga", 0.3333, 0.1667, 0.5122], ["Ga", 0.5, 0.5, 0.5122], ["Ga", 0.6667, 0.8333, 0.5122], ["Ga", 0.5, 0.0, 0.5122], ["Ga", 0.6667, 0.3333, 0.5122], ["Ga", 0.8333, 0.6667, 0.5122], ["Ga", 0.8333, 0.1667, 0.5122], ["N", 0.1667, 0.6667, 0.4979], ["N", 0.3333, 1.0, 0.4979], ["N", 0.1667, 0.1667, 0.4979], ["N", 0.3333, 0.5, 0.4979], ["N", 0.5, 0.8333, 0.4979], ["N", 0.5, 0.3333, 0.4979], ["N", 0.6667, 0.6667, 0.4979], ["N", 0.8333, 1.0, 0.4979], ["N", 0.6667, 0.1667, 0.4979], ["N", 0.8333, 0.5, 0.4979], ["N", 0.0, 0.8333, 0.4979], ["N", 1.0, 0.3333, 0.4979], ["Ga", 0.1667, 0.6667, 0.4541], ["Ga", 0.3333, 1.0, 0.4541], ["Ga", 0.1667, 0.1667, 0.4541], ["Ga", 0.3333, 0.5, 0.4541], ["Ga", 0.5, 0.8333, 0.4541], ["Ga", 0.5, 0.3333, 0.4541], ["Ga", 0.6667, 0.6667, 0.4541], ["Ga", 0.8333, 1.0, 0.4541], ["Ga", 0.6667, 0.1667, 0.4541], ["Ga", 0.8333, 0.5, 0.4541], ["Ga", 0.0, 0.8333, 0.4541], ["Ga", 1.0, 0.3333, 0.4541], ["N", 0.0, 0.5, 0.4397], ["N", 0.1667, 0.8333, 0.4397], ["N", 0.0, 0.0, 0.4397], ["N", 0.1667, 0.3333, 0.4397], ["N", 0.3333, 0.6667, 0.4397], ["N", 0.3333, 0.1667, 0.4397], ["N", 0.5, 0.5, 0.4397], ["N", 0.6667, 0.8333, 0.4397], ["N", 0.5, 0.0, 0.4397], ["N", 0.6667, 0.3333, 0.4397], ["N", 0.8333, 0.6667, 0.4397], ["N", 0.8333, 0.1667, 0.4397], ["Ga", 0.0, 0.5, 0.3959], ["Ga", 0.1667, 0.8333, 0.3959], ["Ga", 0.0, 0.0, 0.3959], ["Ga", 0.1667, 0.3333, 0.3959], ["Ga", 0.3333, 0.6667, 0.3959], ["Ga", 0.3333, 0.1667, 0.3959], ["Ga", 0.5, 0.5, 0.3959], ["Ga", 0.6667, 0.8333, 0.3959], ["Ga", 0.5, 0.0, 0.3959], ["Ga", 0.6667, 0.3333, 0.3959], ["Ga", 0.8333, 0.6667, 0.3959], ["Ga", 0.8333, 0.1667, 0.3959], ["N", 0.1667, 0.6667, 0.3815], ["N", 0.3333, 1.0, 0.3815], ["N", 0.1667, 0.1667, 0.3815], ["N", 0.3333, 0.5, 0.3815], ["N", 0.5, 0.8333, 0.3815], ["N", 0.5, 0.3333, 0.3815], ["N", 0.6667, 0.6667, 0.3815], ["N", 0.8333, 1.0, 0.3815], ["N", 0.6667, 0.1667, 0.3815], ["N", 0.8333, 0.5, 0.3815], ["N", 0.0, 0.8333, 0.3815], ["N", 1.0, 0.3333, 0.3815], ["H", 0.3333, 1.0, 0.3587], ["H", 0.1667, 0.1667, 0.3587], ["H", 0.3333, 0.5, 0.3587], ["H", 0.5, 0.8333, 0.3587], ["H", 0.6667, 0.6667, 0.3587], ["H", 0.6667, 0.1667, 0.3587], ["H", 0.8333, 0.5, 0.3587], ["H", 0.0, 0.8333, 0.3587], ["H", 1.0, 0.3333, 0.3587], ["Ga", 0.0038, 0.4963, 0.0007], ["Ga", 0.1666, 0.8303, 0.9999], ["Ga", 0.0075, 0.9998, 0.9959], ["Ga", 0.1723, 0.3323, 0.0005], ["Ga", 0.3413, 0.6731, 0.0018], ["Ga", 0.3377, 0.165, 0.9981], ["Ga", 0.5023, 0.4995, 0.0011], ["Ga", 0.6722, 0.8338, 0.9989], ["Ga", 0.5051, 0.9995, 0.0015], ["Ga", 0.672, 0.3318, 0.0012], ["Ga", 0.8344, 0.6649, 0.9982], ["Ga", 0.8363, 0.1615, 0.0026], ["N", 0.1697, 0.6662, 0.0145], ["N", 0.335, 0.9973, 0.0137], ["N", 0.1718, 0.1651, 0.0133], ["N", 0.3356, 0.5027, 0.0149], ["N", 0.5076, 0.8358, 0.015], ["N", 0.5033, 0.3307, 0.0143], ["N", 0.6699, 0.6669, 0.0145], ["N", 0.8411, 0.9968, 0.0142], ["N", 0.6708, 0.1646, 0.0158], ["N", 0.8376, 0.4993, 0.0143], ["N", 0.0016, 0.833, 0.0135], ["N", 0.0046, 0.3304, 0.0148], ["Ga", 0.1668, 0.667, 0.0583], ["Ga", 0.3331, 0.9999, 0.0578], ["Ga", 0.1668, 0.1655, 0.0574], ["Ga", 0.3335, 0.5002, 0.0584], ["Ga", 0.5017, 0.8339, 0.0585], ["Ga", 0.5, 0.3325, 0.058], ["Ga", 0.6676, 0.6672, 0.0579], ["Ga", 0.8348, 0.9987, 0.0578], ["Ga", 0.6671, 0.1665, 0.0589], ["Ga", 0.8338, 0.5006, 0.058], ["Ga", 0.9995, 0.8337, 0.0573], ["Ga", 0.001, 0.3332, 0.0584], ["N", 0.0, 0.5, 0.0725], ["N", 0.1667, 0.8333, 0.0725], ["N", 0.0, 0.0, 0.0725], ["N", 0.1667, 0.3333, 0.0725], ["N", 0.3333, 0.6667, 0.0725], ["N", 0.3333, 0.1667, 0.0725], ["N", 0.5, 0.5, 0.0725], ["N", 0.6667, 0.8333, 0.0725], ["N", 0.5, 0.0, 0.0725], ["N", 0.6667, 0.3333, 0.0725], ["N", 0.8333, 0.6667, 0.0725], ["N", 0.8333, 0.1667, 0.0725], ["Ga", 0.0, 0.5, 0.1164], ["Ga", 0.1667, 0.8333, 0.1164], ["Ga", 0.0, 0.0, 0.1164], ["Ga", 0.1667, 0.3333, 0.1164], ["Ga", 0.3333, 0.6667, 0.1164], ["Ga", 0.3333, 0.1667, 0.1164], ["Ga", 0.5, 0.5, 0.1164], ["Ga", 0.6667, 0.8333, 0.1164], ["Ga", 0.5, 0.0, 0.1164], ["Ga", 0.6667, 0.3333, 0.1164], ["Ga", 0.8333, 0.6667, 0.1164], ["Ga", 0.8333, 0.1667, 0.1164], ["N", 0.1667, 0.6667, 0.1307], ["N", 0.3333, 1.0, 0.1307], ["N", 0.1667, 0.1667, 0.1307], ["N", 0.3333, 0.5, 0.1307], ["N", 0.5, 0.8333, 0.1307], ["N", 0.5, 0.3333, 0.1307], ["N", 0.6667, 0.6667, 0.1307], ["N", 0.8333, 1.0, 0.1307], ["N", 0.6667, 0.1667, 0.1307], ["N", 0.8333, 0.5, 0.1307], ["N", 0.0, 0.8333, 0.1307], ["N", 1.0, 0.3333, 0.1307], ["Ga", 0.1667, 0.6667, 0.1746], ["Ga", 0.3333, 1.0, 0.1746], ["Ga", 0.1667, 0.1667, 0.1746], ["Ga", 0.3333, 0.5, 0.1746], ["Ga", 0.5, 0.8333, 0.1746], ["Ga", 0.5, 0.3333, 0.1746], ["Ga", 0.6667, 0.6667, 0.1746], ["Ga", 0.8333, 1.0, 0.1746], ["Ga", 0.6667, 0.1667, 0.1746], ["Ga", 0.8333, 0.5, 0.1746], ["Ga", 0.0, 0.8333, 0.1746], ["Ga", 1.0, 0.3333, 0.1746], ["N", 0.0, 0.5, 0.1889], ["N", 0.1667, 0.8333, 0.1889], ["N", 0.0, 0.0, 0.1889], ["N", 0.1667, 0.3333, 0.1889], ["N", 0.3333, 0.6667, 0.1889], ["N", 0.3333, 0.1667, 0.1889], ["N", 0.5, 0.5, 0.1889], ["N", 0.6667, 0.8333, 0.1889], ["N", 0.5, 0.0, 0.1889], ["N", 0.6667, 0.3333, 0.1889], ["N", 0.8333, 0.6667, 0.1889], ["N", 0.8333, 0.1667, 0.1889], ["Ga", 0.0, 0.5, 0.2328], ["Ga", 0.1667, 0.8333, 0.2328], ["Ga", 0.0, 0.0, 0.2328], ["Ga", 0.1667, 0.3333, 0.2328], ["Ga", 0.3333, 0.6667, 0.2328], ["Ga", 0.3333, 0.1667, 0.2328], ["Ga", 0.5, 0.5, 0.2328], ["Ga", 0.6667, 0.8333, 0.2328], ["Ga", 0.5, 0.0, 0.2328], ["Ga", 0.6667, 0.3333, 0.2328], ["Ga", 0.8333, 0.6667, 0.2328], ["Ga", 0.8333, 0.1667, 0.2328], ["N", 0.1667, 0.6667, 0.2471], ["N", 0.3333, 1.0, 0.2471], ["N", 0.1667, 0.1667, 0.2471], ["N", 0.3333, 0.5, 0.2471], ["N", 0.5, 0.8333, 0.2471], ["N", 0.5, 0.3333, 0.2471], ["N", 0.6667, 0.6667, 0.2471], ["N", 0.8333, 1.0, 0.2471], ["N", 0.6667, 0.1667, 0.2471], ["N", 0.8333, 0.5, 0.2471], ["N", 0.0, 0.8333, 0.2471], ["N", 1.0, 0.3333, 0.2471], ["H", 0.3333, 1.0, 0.27], ["H", 0.1667, 0.1667, 0.27], ["H", 0.3333, 0.5, 0.27], ["H", 0.5, 0.8333, 0.27], ["H", 0.6667, 0.6667, 0.27], ["H", 0.6667, 0.1667, 0.27], ["H", 0.8333, 0.5, 0.27], ["H", 0.0, 0.8333, 0.27], ["H", 1.0, 0.3333, 0.27], ["O", 0.8094, 0.1837, 0.6713], ["N", 0.5095, 0.6425, 0.7944], ["O", 0.1617, 0.8226, 0.6692], ["O", 0.1848, 0.3154, 0.6695], ["O", 0.0495, 0.7964, 0.9], ["N", 0.1409, 0.5873, 0.9019], ["Zr", 0.6907, 0.6883, 0.6957], ["Zr", 0.8539, 0.3127, 0.9354], ["N", 0.1231, 0.5783, 0.7858], ["Zr", 0.091, 0.4234, 0.7555], ["O", 0.6743, 0.9611, 0.7807], ["N", 0.8249, 0.6523, 0.9559], ["Zr", 0.8443, 0.9971, 0.9333], ["O", 0.2391, 0.4154, 0.786], ["N", 0.0138, 0.4859, 0.9577], ["N", 0.7653, 0.4804, 0.7933], ["O", 0.6828, 0.0037, 0.9055], ["Zr", 0.6581, 0.6578, 0.9356], ["O", 0.499, 0.887, 0.7241], ["Zr", 0.6636, 0.3807, 0.8785], ["Zr", 0.212, 0.5294, 0.9383], ["O", 0.394, 0.9781, 0.847], ["O", 0.651, 0.1807, 0.721], ["Al", 0.3046, 0.2294, 0.8554], ["Zr", 0.2151, 0.7539, 0.8737], ["Zr", 0.6975, 0.8075, 0.8154], ["O", 0.8411, 0.151, 0.9611], ["Zr", 0.5139, 0.9737, 0.8127], ["O", 0.7082, 0.8489, 0.7224], ["N", 0.9404, 0.2472, 0.9024], ["Zr", 0.5504, 0.7751, 0.7551], ["O", 0.8264, 0.4596, 0.9119], ["N", 0.0277, 0.0096, 0.9519], ["O", 0.9067, 0.3582, 0.7362], ["O", 0.332, 0.0098, 0.7253], ["O", 0.2736, 0.4333, 0.9049], ["O", 0.4006, 0.2899, 0.7833], ["N", 0.311, 0.6562, 0.6711], ["O", 0.8375, 0.0936, 0.7303], ["Zr", 0.3268, 0.8222, 0.6958], ["Zr", 0.7906, 0.1264, 0.8673], ["Zr", 0.321, 0.5018, 0.6911], ["N", 0.4912, 0.0052, 0.6728], ["O", 0.6644, 0.958, 0.8387], ["O", 0.8975, 0.8916, 0.8387], ["Zr", 0.1732, 0.9807, 0.9307], ["O", 0.3591, 0.6817, 0.8537], ["Al", 0.4131, 0.0726, 0.8808], ["O", 0.1704, 0.1058, 0.8321], ["O", 0.6731, 0.2934, 0.9603], ["O", 0.2017, 0.3498, 0.9589], ["O", 0.3109, 0.1555, 0.6695], ["O", 0.2124, 0.3726, 0.7289], ["Zr", 0.8, 0.6247, 0.7592], ["Zr", 0.7625, 0.176, 0.7625], ["O", 0.2799, 0.127, 0.8905], ["O", 0.3894, 0.6135, 0.7318], ["Zr", 0.1114, 0.2369, 0.8109], ["Zr", 0.8774, 0.7541, 0.8691], ["O", 0.9671, 0.5091, 0.6706], ["Zr", 0.3073, 0.6056, 0.8101], ["O", 0.0635, 0.7673, 0.8412], ["O", 0.9765, 0.2172, 0.8442], ["O", 0.8296, 0.6804, 0.6675], ["N", 0.4963, 0.4973, 0.9593], ["O", 0.0823, 0.5179, 0.8426], ["O", 0.8223, 0.5271, 0.7187], ["Al", 0.516, 0.1606, 0.9447], ["O", 0.665, 0.8409, 0.669], ["Zr", 0.4957, 0.8647, 0.9267], ["N", 0.3867, 0.8001, 0.7872], ["Zr", 0.4164, 0.451, 0.7546], ["O", 0.6503, 0.6755, 0.8532], ["N", 0.599, 0.1588, 0.7903], ["O", 0.2373, 0.9658, 0.7839], ["Zr", 0.1055, 0.3947, 0.8735], ["N", 0.351, 0.1594, 0.9542], ["O", 0.3506, 0.702, 0.9596], ["Zr", 0.2666, 0.1175, 0.753], ["N", 0.6124, 0.5873, 0.7389], ["O", 0.1178, 0.0802, 0.7207], ["O", 0.8117, 0.8214, 0.9048], ["O", 0.9075, 0.7888, 0.7225], ["N", 0.2722, 0.3824, 0.8482], ["Zr", 0.471, 0.1664, 0.6977], ["N", 0.4918, 0.2829, 0.8499], ["Zr", 0.978, 0.6389, 0.9339], ["Zr", 0.9959, 0.6921, 0.6965], ["O", 0.9564, 0.262, 0.7838], ["O", 0.733, 0.2595, 0.8576], ["O", 0.5083, 0.5368, 0.6721], ["O", 0.6407, 0.3239, 0.6714], ["O", 0.816, 0.5555, 0.856], ["Zr", 0.2058, 0.7767, 0.7665], ["N", 0.1511, 0.7017, 0.7241], ["O", 0.5523, 0.1937, 0.906], ["O", 0.5475, 0.475, 0.9011], ["O", 0.1442, 0.8181, 0.9578], ["N", 0.0726, 0.0816, 0.7773], ["Zr", 0.4553, 0.5696, 0.8718], ["N", 0.8268, 0.8191, 0.78], ["O", 0.5105, 0.0084, 0.9595], ["N", 0.6768, 0.8414, 0.956], ["O", 0.4947, 0.6932, 0.9083], ["N", 0.3509, 0.9054, 0.9041], ["Al", 0.1512, 0.1446, 0.6835], ["Zr", 0.0463, 0.9196, 0.8054], ["Zr", 0.9614, 0.5741, 0.8168], ["O", 0.005, 0.7284, 0.7834], ["Zr", 0.8133, 0.3543, 0.6966], ["O", 0.9979, 0.0189, 0.6677], ["Zr", 0.3642, 0.346, 0.9339], ["Zr", 0.9193, 0.9696, 0.7424], ["O", 0.4124, 0.2858, 0.7262], ["Zr", 0.5718, 0.3138, 0.8057], ["Zr", 0.6721, 0.9999, 0.6967]]}, "definitions": "The barrier for holes is the channel's valence edge less the insulator's, and that for electrons is the insulator's conduction edge less the channel's. By our own rule, the glass's valence edge passes over one filled level for every 20 anions, which in oxides usually puts it 0.2 to 0.7 eV under the highest, and with nitrogen can put it further. Its conduction edge passes over up to as many empty levels that are spread over fewer than ten atoms.", "run_times": ["r²SCAN and HSE06 on the channel's crystal (4 atoms): 11 s on 16 vCPUs (Intel Xeon).", "melt, quench and vibrations of the glass with PET-MAD, 6 runs (105 atoms): 1,179 to 2,514 s each on 4 vCPUs (AMD EPYC, Intel Xeon).", "r²SCAN relaxation of the glass in the DFT code, 6 runs (105 atoms): 302 to 735 s each on 16 vCPUs (AMD EPYC, Intel Xeon).", "levels of the glass in the DFT code, once with HSE06 and twice with dielectric-dependent PBE0, 6 runs (105 atoms): 229 to 578 s each on 16 vCPUs (AMD EPYC, Intel Xeon).", "melt and quench of the insulator on the channel with PET-MAD, 10 runs (284 atoms): 726 to 1,392 s each on 16 vCPUs (AMD EPYC, Intel Xeon).", "r²SCAN relaxation of the stack in the DFT code, 10 runs (374 atoms): 342 to 961 s each on 16 vCPUs (AMD EPYC, Intel Xeon)."]}